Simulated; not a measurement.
{"formula": "Mn3Sn2", "space_group": "R-3m", "property": "magnetic ground state among collinear orders", "method": {"name": "r²SCAN", "program": "dft", "known_error": "On metals of V to Ni other than oxides and halides in our tests, it told rightly whether a magnet has a net moment or is an antiferromagnet in 82 of 96, made strong magnets' net moments 14% too large on average, and gave moments to 13 of 22 that have no magnetic order. Its competing phases and elements may have used one too. Put on one zero, their energies agreed within 0.13 meV per atom in nine of ten, but about one magnetic run in fifty ended in another state."}, "notes": ["The moments are spins alone, and a site's is that within a sphere whose radius is about 0.4 of its atom's shortest bond.", "A label such as Sn2 counts that element's sites, in the structure's order.", "The values with spin–orbit coupling rest on a further run, with no atom moved and the spins started along c. All the others leave it out.", "Plain r²SCAN's moments in the antiferromagnetic metals that we tested were about right where the measured ones are large, but 1 to 2 μB too high where those are about 2 μB or less. Plain r²SCAN also gives moments, small or large, to many metals that have no magnetic order.", "r²SCAN's large moments on Mn made several metals' volumes over 5% too large in our tests."], "caution": "Some of these results are doubtful; see the notes after them.", "values": {"magnetic_order": "antiferromagnetic", "kind_of_order_is_decided_in_this_method": true, "net_moment_μB_per_formula_unit": 0.0, "site_moments_μB": {"Mn": [3.68, -3.68, 3.59, -3.59], "Sn2": [0.09, -0.09]}, "with_spin_orbit": {"sizes_of_spin_moments_μB": {"Mn": 3.63}}, "without_it_on_the_same_k_points": {"sizes_of_spin_moments_μB": {"Mn": 3.63}}, "list_of_orders": [{"order": "the ground state's order (spins opposed in 2/3 of the Mn–Mn pairs at 2.80 Å, 2/3 at 2.83 Å, none at 2.87 Å and 1/3 at 4.59 Å)", "energy_meV_per_magnetic_atom": -45}, {"order": "spins opposed in none of the Mn–Mn pairs at 2.80 Å, all at 2.83 Å, 2/3 at 2.87 Å and 1/3 at 4.59 Å", "energy_meV_per_magnetic_atom": -7.5}, {"order": "spins opposed in 2/3 of the Mn–Mn pairs at 2.80 Å, 1/3 at 2.83 Å, none at 2.87 Å and 1/3 at 4.59 Å", "energy_meV_per_magnetic_atom": -6.5}, {"order": "spins opposed in 2/3 of the Mn–Mn pairs at 2.80 Å, 1/3 at 2.83 Å, none at 2.87 Å and 2/3 at 4.59 Å", "energy_meV_per_magnetic_atom": -6.3}, {"order": "parallel spins", "energy_meV_per_magnetic_atom": 0}]}, "structure": {"cell": {"a": 5.598, "c": 20.793}, "sites": [["Mn", "18h", 0.1637, 0.8363, 0.4436], ["Sn", "6c", 0, 0, 0.1103], ["Sn", "6c", 0, 0, 0.3316]], "relaxed_in": "r²SCAN", "starting_structure": "a guess, made by putting other elements into another crystal's structure, and relaxing or resizing it with learned potentials"}, "ground_state": {"method": "r²SCAN", "program": "dft", "energy_above_hull_meV_per_atom": 8}, "notes_on_the_results": {"notes": ["By their coarse meshes of k-points, the list's energies can be several meV off.", "The crystal lies 8 meV per atom above another structure of this formula, one from the Materials Project in space group Pnma.", "Spins are opposed in 2/3 of the Mn–Mn pairs at 2.75 Å and in 2/3 at 2.83 Å.", "This is the lowest state found from 15 collinear starts. The list's distances and energies, per Mn, are from rougher runs with fewer k-points, on the structure relaxed from parallel spins. With the two compared states relaxed and with the full k-points, this state lies 53 meV per Mn below parallel spins. The list leaves out further states, from −5.1 up.", "In its magnetic order, a distortion strains the crystal by up to 1.5% and shifts atoms by up to 0.05 Å, which is averaged out in the structure that is given."]}}